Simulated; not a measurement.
{"material": "amorphous SiO₂/largely crystalline HfO₂ with an oxide layer of 50% Ra and 50% Zr, at 10.9×10¹⁴ cations/cm²", "family": "thinner and thicker dipole layers between amorphous silica and largely crystalline hafnia", "design": {"dopant": "Ra", "codopant": "Zr", "share": 50, "cations": 12}, "added_cations_1e14_per_cm2": {"Ra": 5.44, "Zr": 5.44}, "method": "Learned potentials made this structure. NEP89 quenched the two films, and PET-MAD relaxed them, and then, with every mass set to 25 u, melted the middle of the stack at 5000 K, held it at 3200 K for 4.5 ps, cooled it to 1400 K in 9 ps and then to 100 K, and relaxed it. r²SCAN at 500 eV (PAW, Γ point, dipole correction) then relaxed it for up to 12 steps, towards 0.12 eV/Å. Atoms tagged 0 stayed where the potentials put them, and those tagged 2 moved as one body. The undoped stacks' and crystalline oxides' values were calculated beforehand in the DFT code, with the same PAW files. A threshold shift is the vacuum step of a blank, which is the same stack with a layer of HfO₂, less this stack's. The blank's layer has as many cations as this one. What HSE06 adds to the blank is taken from a blank with eight. No cell was tested for whether bonds still join the silica to the hafnia.", "check_against_measurements": "At this dose the method failed its check. With La, Al and Y, mean shifts from the blank were 0.37 V off, where predicting no shift gives 0.29, though the three came out in the measured order. From the stack with no layer, which wasn't the check's zero, they were 0.20 V off. The measured values were interpolated or scaled from other doses, and the other elements and quantities are unchecked at this one. No measured shift was compared for Ra. No measured shift was compared for Zr.", "limits": "There is no silicon channel, gate metal or fixed charge, and the layer was put at the interface by hand. The potentials have no explicit long-range electrostatics. PET-MAD's energies favour large dipoles more than r²SCAN's do, so it probably exaggerates differences between layers. The slab's free faces can set its gap. The melt's height is fixed by an assumed volume for each oxide, which the added thickness mostly repeats.", "note": "This is one small glass. Its step scatters from glass to glass by 0.6 to 1.2 V, depending on the layer, so only the mean of many is a prediction. A state's shares are as the DFT code divides it among the atoms, and another division would give other shares.", "zero_of_the_shifts": "The blank only adds HfO₂ to HfO₂, which should shift nothing, yet its vacuum step lies 0.41 ± 0.05 V from that of the stack with no layer, for an unknown cause. So the zero of these shifts is unsure by about that much, and those from the blank were mostly more negative than the measured ones.", "threshold_shift_of_all_cells_V": {"mean": -0.946, "standard_error": 0.072, "cells": 127, "mean_from_the_stack_with_no_layer": -0.534}, "r2SCAN": {"vacuum_step_hafnia_less_silica_eV": -0.885, "slab_gap_eV": 3.758, "highest_filled_state_shares": {"O": 0.92, "Si": 0.0, "Hf": 0.03, "Zr": 0.0, "Ra": 0.05}, "lowest_empty_state_shares": {"O": 0.54, "Si": 0.02, "Hf": 0.12, "Zr": 0.04, "Ra": 0.28}, "threshold_shift_V": -0.975, "largest_force_left_eV_per_angstrom": 0.09, "dopants": {"Ra": {"effective_coordination_number": 5.91, "oxygen_bond_angstrom": 2.822, "share_of_its_oxygens_on_Si": 0.09, "share_of_its_oxygens_on_Hf": 0.79}, "Zr": {"effective_coordination_number": 4.52, "oxygen_bond_angstrom": 2.031, "share_of_its_oxygens_on_Si": 0.38, "share_of_its_oxygens_on_Hf": 0.38}}, "Si_O_Si_bridges": 44, "oxygens_on_one_Si": 8, "O_O_bonds": 0}, "structure_from_the_learned_potentials": {"cell_angstrom": [10.5, 10.5, 31.0], "elements": "O Si O O O O Si O O O Si O O Si O O Si Si Si O O Si O O O Si Si O Si O O O Si O O Si Si O O Si O Si O Si O O O O Si Si O O Si O O Si O O Si O O O O O O O Si O O O Si O O O Hf O O O O O Hf O O Hf O O Hf O O O Hf O O O Hf O O O Hf O Hf O O O O O O O O O O O Hf O O Hf Hf Hf O O Hf O O Hf Hf Hf Hf Hf Hf Hf O O O Hf Hf Hf O O O O O O Hf O Zr O Ra Ra O O O Zr Zr Ra O O O O Zr O O O Ra O O O Ra Zr O Ra O O O Zr", "tags": "010010001011001101110100101100110100100110001000000100100001011101101111112212221112112212212112212111222112122222112122222121222111111121111212111111111111111111111111111111", "positions_angstrom": [[7.891, 5.193, 6.281], [9.385, 1.94, 10.192], [6.822, 0.282, 8.01], [1.609, 0.13, 7.961], [1.801, 1.655, 10.268], [0.536, 1.276, 5.84], [8.693, 3.921, 6.945], [8.406, 7.182, 7.982], [2.119, 7.309, 9.934], [0.491, 7.145, 7.874], [10.184, 4.653, 9.478], [7.837, 1.929, 9.806], [2.058, 3.404, 5.331], [9.74, 7.282, 8.921], [9.757, 6.128, 10.056], [6.99, 8.87, 9.94], [4.563, 2.6, 8.219], [1.881, 8.101, 11.356], [2.09, 7.435, 15.375], [6.611, 7.152, 12.121], [5.439, 8.671, 7.714], [9.876, 9.618, 10.958], [3.94, 5.146, 5.192], [1.858, 6.798, 5.601], [1.127, 7.412, 12.603], [4.308, 0.776, 5.891], [3.173, 4.833, 11.524], [0.976, 9.445, 11.162], [6.03, 9.64, 8.864], [7.02, 7.79, 5.808], [5.806, 9.486, 12.204], [3.74, 0.75, 11.848], [7.302, 1.797, 8.277], [9.682, 8.778, 9.575], [4.41, 7.724, 5.446], [0.564, 7.515, 6.278], [7.071, 8.546, 11.526], [9.622, 7.086, 5.65], [4.414, 2.258, 5.142], [3.23, 2.01, 10.97], [9.572, 0.703, 11.215], [1.221, 1.483, 8.763], [6.127, 2.892, 8.317], [3.434, 6.524, 5.928], [3.385, 3.263, 11.975], [3.928, 3.719, 7.265], [5.436, 10.142, 5.533], [4.317, 1.161, 7.482], [8.194, 6.815, 6.402], [3.628, 3.622, 5.676], [8.135, 2.38, 6.993], [3.46, 8.612, 11.713], [0.884, 2.815, 6.26], [3.536, 6.479, 7.538], [10.118, 1.416, 8.858], [1.424, 10.497, 6.339], [8.848, 4.271, 8.506], [2.868, 0.084, 5.603], [5.616, 8.594, 6.097], [10.018, 3.412, 10.566], [0.703, 9.109, 6.02], [10.344, 10.266, 13.604], [1.775, 5.86, 14.974], [4.784, 10.098, 9.81], [10.112, 3.799, 6.172], [4.119, 2.434, 9.727], [2.568, 6.029, 8.954], [1.507, 2.741, 7.776], [3.582, 5.212, 9.978], [8.672, 8.886, 11.929], [4.439, 9.892, 11.368], [1.216, 4.982, 8.908], [8.278, 6.778, 20.409], [2.818, 8.317, 21.749], [10.183, 0.541, 24.328], [8.435, 9.925, 24.042], [4.862, 1.565, 19.71], [6.683, 9.603, 25.853], [8.434, 7.201, 23.85], [8.43, 1.952, 23.842], [8.199, 4.744, 21.299], [4.866, 6.51, 20.131], [10.489, 3.495, 14.007], [4.932, 8.455, 25.431], [7.82, 1.651, 19.758], [5.94, 4.559, 17.227], [1.432, 8.457, 25.434], [1.431, 4.678, 24.044], [2.529, 2.543, 17.77], [4.932, 9.926, 24.039], [8.432, 3.202, 25.428], [1.385, 4.062, 20.434], [8.433, 4.676, 24.042], [0.306, 1.235, 16.164], [8.961, 7.92, 21.831], [3.183, 1.91, 25.798], [3.187, 7.161, 25.806], [2.622, 9.354, 19.325], [6.682, 5.79, 24.333], [9.501, 3.128, 21.474], [8.379, 1.137, 21.538], [6.46, 3.379, 21.708], [4.93, 4.678, 24.043], [6.679, 7.162, 25.801], [6.681, 1.91, 25.796], [3.197, 5.759, 22.238], [0.286, 8.53, 21.372], [4.928, 7.202, 23.846], [3.578, 3.277, 21.614], [4.93, 1.952, 23.842], [10.179, 1.909, 25.801], [1.432, 9.927, 24.041], [3.182, 0.541, 24.327], [1.429, 7.204, 23.852], [1.47, 6.823, 19.683], [6.314, 5.906, 18.573], [8.434, 8.454, 25.432], [1.517, 6.748, 21.626], [3.181, 9.603, 25.854], [1.429, 1.954, 23.844], [4.931, 3.202, 25.428], [10.184, 9.601, 25.857], [10.18, 7.159, 25.81], [1.874, 9.93, 21.062], [10.182, 5.792, 24.336], [0.978, 2.622, 21.774], [1.43, 3.205, 25.43], [6.684, 0.539, 24.326], [3.181, 5.793, 24.335], [4.95, 1.816, 21.659], [10.357, 0.756, 22.162], [5.227, 7.562, 17.831], [6.543, 0.627, 22.255], [6.987, 0.858, 16.216], [4.933, 4.925, 21.518], [3.04, 3.412, 19.442], [6.681, 4.351, 25.856], [3.065, 5.133, 18.316], [3.366, 0.476, 22.149], [6.672, 5.86, 22.229], [7.861, 2.47, 17.223], [10.181, 4.35, 25.858], [6.4, 2.717, 18.666], [3.18, 4.351, 25.858], [9.776, 8.386, 13.944], [5.608, 9.907, 15.612], [5.375, 8.667, 21.526], [9.726, 8.277, 18.054], [7.638, 9.822, 17.321], [8.246, 8.415, 15.107], [1.602, 1.461, 20.319], [10.011, 1.51, 14.456], [0.598, 5.319, 13.381], [3.612, 4.104, 15.959], [5.052, 4.128, 19.599], [4.022, 5.698, 12.614], [9.441, 6.291, 13.676], [8.29, 9.611, 21.122], [4.865, 7.345, 13.316], [7.67, 4.45, 19.41], [1.587, 4.99, 11.694], [5.408, 1.801, 17.056], [10.196, 2.505, 18.297], [8.04, 1.536, 14.656], [3.292, 7.994, 14.459], [10.065, 5.962, 22.187], [3.258, 0.109, 17.094], [6.537, 8.285, 16.323], [0.672, 8.226, 15.414], [7.788, 4.889, 15.244], [5.843, 6.811, 14.904], [7.728, 6.743, 17.366], [2.56, 7.557, 16.921], [3.205, 7.082, 18.739]]}, "structure_after_r2SCAN": {"cell_angstrom": [10.5, 10.5, 31.0], "elements": "O Si O O O O Si O O O Si O O Si O O Si Si Si O O Si O O O Si Si O Si O O O Si O O Si Si O O Si O Si O Si O O O O Si Si O O Si O O Si O O Si O O O O O O O Si O O O Si O O O Hf O O O O O Hf O O Hf O O Hf O O O Hf O O O Hf O O O Hf O Hf O O O O O O O O O O O Hf O O Hf Hf Hf O O Hf O O Hf Hf Hf Hf Hf Hf Hf O O O Hf Hf Hf O O O O O O Hf O Zr O Ra Ra O O O Zr Zr Ra O O O O Zr O O O Ra O O O Ra Zr O Ra O O O Zr", "tags": "010010001011001101110100101100110100100110001000000100100001011101101111112212221112112212212112212111222112122222112122222121222111111121111212111111111111111111111111111111", "positions_angstrom": [[7.891, 5.193, 6.281], [9.399, 1.911, 10.195], [6.822, 0.282, 8.01], [1.609, 0.13, 7.961], [1.8, 1.643, 10.264], [0.536, 1.276, 5.84], [8.693, 3.921, 6.945], [8.406, 7.182, 7.982], [2.2, 7.275, 9.92], [0.491, 7.145, 7.874], [10.189, 4.65, 9.493], [7.849, 1.906, 9.804], [2.058, 3.404, 5.331], [9.74, 7.282, 8.921], [9.761, 6.127, 10.052], [7.015, 8.881, 9.916], [4.563, 2.6, 8.219], [1.988, 8.058, 11.353], [2.286, 7.359, 15.421], [6.566, 7.244, 12.109], [5.439, 8.671, 7.714], [9.946, 9.577, 10.983], [3.94, 5.146, 5.192], [1.858, 6.798, 5.601], [1.262, 7.319, 12.575], [4.308, 0.776, 5.891], [3.214, 4.774, 11.47], [1.054, 9.382, 11.124], [6.03, 9.64, 8.864], [7.02, 7.79, 5.808], [5.928, 9.664, 12.139], [3.725, 0.707, 11.851], [7.302, 1.797, 8.277], [9.721, 8.775, 9.569], [4.41, 7.724, 5.446], [0.564, 7.515, 6.278], [7.1, 8.616, 11.522], [9.622, 7.086, 5.65], [4.414, 2.258, 5.142], [3.238, 1.963, 10.963], [9.632, 0.669, 11.202], [1.221, 1.483, 8.763], [6.127, 2.892, 8.317], [3.434, 6.524, 5.928], [3.439, 3.215, 11.949], [3.928, 3.719, 7.265], [5.436, 10.142, 5.533], [4.317, 1.161, 7.482], [8.194, 6.815, 6.402], [3.628, 3.622, 5.676], [8.135, 2.38, 6.993], [3.56, 8.577, 11.695], [0.884, 2.815, 6.26], [3.536, 6.479, 7.538], [10.118, 1.422, 8.84], [1.424, 10.497, 6.339], [8.848, 4.271, 8.506], [2.868, 0.084, 5.603], [5.616, 8.594, 6.097], [10.013, 3.393, 10.559], [0.703, 9.109, 6.02], [10.512, 10.03, 13.55], [2.137, 5.758, 15.023], [4.78, 10.096, 9.792], [10.112, 3.799, 6.172], [4.124, 2.38, 9.715], [2.587, 5.994, 8.949], [1.507, 2.741, 7.776], [3.612, 5.134, 9.917], [8.721, 8.84, 11.901], [4.498, 9.882, 11.371], [1.212, 4.978, 8.885], [8.516, 6.7, 20.301], [3.081, 8.309, 21.828], [10.499, 0.53, 24.316], [8.752, 9.914, 24.029], [5.13, 1.625, 19.676], [7.0, 9.592, 25.84], [8.75, 7.19, 23.837], [8.747, 1.94, 23.829], [8.503, 4.601, 21.317], [5.216, 6.53, 20.15], [10.888, 3.266, 14.099], [5.249, 8.444, 25.418], [8.115, 1.573, 19.774], [6.381, 4.455, 17.359], [1.748, 8.446, 25.421], [1.748, 4.667, 24.031], [2.856, 2.561, 17.74], [5.248, 9.914, 24.026], [8.748, 3.191, 25.415], [1.711, 3.968, 20.347], [8.749, 4.665, 24.029], [0.528, 0.91, 16.205], [9.232, 7.795, 21.743], [3.5, 1.899, 25.785], [3.503, 7.15, 25.794], [3.007, 9.268, 19.356], [6.999, 5.779, 24.32], [9.856, 3.051, 21.461], [8.7, 1.046, 21.526], [6.806, 3.382, 21.762], [5.246, 4.666, 24.03], [6.996, 7.151, 25.788], [6.998, 1.899, 25.783], [3.498, 5.736, 22.232], [0.548, 8.461, 21.238], [5.245, 7.191, 23.834], [3.867, 3.261, 21.617], [5.246, 1.94, 23.829], [10.495, 1.898, 25.788], [1.748, 9.915, 24.028], [3.498, 0.53, 24.314], [1.745, 7.193, 23.839], [1.874, 6.731, 19.675], [6.77, 5.897, 18.642], [8.75, 8.443, 25.42], [1.834, 6.738, 21.608], [3.497, 9.592, 25.841], [1.745, 1.942, 23.831], [5.247, 3.191, 25.415], [10.5, 9.59, 25.844], [10.496, 7.148, 25.797], [2.166, 9.872, 21.042], [10.498, 5.781, 24.323], [1.354, 2.546, 21.716], [1.747, 3.193, 25.417], [7.0, 0.528, 24.313], [3.497, 5.781, 24.322], [5.249, 1.822, 21.635], [10.692, 0.682, 22.16], [5.574, 7.437, 17.784], [6.849, 0.629, 22.244], [7.328, 0.727, 16.212], [5.255, 4.964, 21.537], [3.415, 3.414, 19.382], [6.998, 4.339, 25.843], [3.52, 5.131, 18.276], [3.666, 0.484, 22.128], [7.019, 5.868, 22.223], [8.212, 2.34, 17.2], [10.498, 4.338, 25.845], [6.743, 2.684, 18.613], [3.497, 4.339, 25.845], [9.968, 8.125, 13.864], [5.94, 9.78, 15.602], [5.653, 8.729, 21.496], [10.209, 8.17, 18.058], [8.027, 9.636, 17.2], [8.31, 8.131, 14.812], [1.866, 1.348, 20.262], [10.321, 1.272, 14.491], [0.915, 5.099, 13.492], [4.124, 4.064, 15.961], [5.439, 4.124, 19.684], [4.041, 5.633, 12.566], [9.743, 5.984, 13.755], [8.557, 9.524, 21.151], [4.94, 7.197, 13.417], [8.067, 4.322, 19.428], [1.623, 4.891, 11.633], [5.76, 1.718, 17.014], [10.55, 2.542, 18.308], [8.342, 1.427, 14.629], [3.402, 8.04, 14.462], [10.375, 5.932, 22.166], [3.568, 0.081, 17.07], [6.88, 8.146, 16.279], [0.769, 7.958, 15.411], [8.054, 4.579, 15.281], [5.889, 6.528, 14.929], [8.097, 6.657, 17.332], [2.741, 7.606, 16.956], [3.598, 7.07, 18.71]]}, "run_times": ["melt and quench of 2 cells with the learned potential PET-MAD, 64 runs (174 atoms): 2,303 to 6,166 s each on 4 vCPUs (AMD EPYC, Intel Xeon).", "r²SCAN relaxation, 127 runs (174 atoms): 258 to 2,136 s each on 16 vCPUs (AMD EPYC, Intel Xeon).", "HSE06 single point, 4 runs (174 atoms): 678 to 1,135 s each on 16 vCPUs (AMD EPYC)."]}